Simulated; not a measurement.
{"formula": "HfRu", "space_group": "Pm-3m", "property": "the formation energy and the cohesive energy", "method": {"name": "the RPA on formation and cohesion, starting from the crystal as relaxed in r²SCAN", "program": "VASP 6.6.1", "as_run": ["VASP calculated the energy by the RPA, with exact exchange, on r²SCAN's orbitals, for the structure that r²SCAN relaxed, and moved no atom."], "by_quantity": ["formation energy, cohesive energy: RPA"], "in_general": "Exact exchange plus correlation in the random-phase approximation (RPA), on r²SCAN's orbitals, for the relaxed crystal, its elements and most free atoms, without vibrations. It takes metals and magnets. In our tests it missed 41 measured formation enthalpies by 0.05 eV per atom on average, and r²SCAN by 0.07. Twelve light insulators' cohesive energies were 0.1 to 0.4 eV per atom below the measurements in Goldzak et al. (2022). VASP gives the exchange and correlation energies. In a second check, our DFT code repeats them for the crystal and most elements, but no free atom. Our own scripts combine and extrapolate runs with several cutoffs, k-meshes, boxes and frozen cores.", "caveats": ["The error is judged from the changes with the k-mesh and from tests against a second program. The cohesive energy's error also has an allowance for the free atoms, which is largest, and partly a guess, for an open d shell. Both errors leave out the RPA's own error.", "The RPA's orbitals, r²SCAN's and not PBEsol's, were chosen here partly because they matched measured energies and volumes slightly better, in tests that may have included this crystal."]}, "notes": ["VASP calculated the energy by the RPA, with exact exchange, on r²SCAN's orbitals, for the structure that r²SCAN relaxed, and moved no atom.", "The error is judged from the changes with the k-mesh and from tests against a second program. The cohesive energy's error also has an allowance for the free atoms, which is largest, and partly a guess, for an open d shell. Both errors leave out the RPA's own error. The calculations went as far as 216 k-points for HfRu."], "structure": {"cell": {"a": 3.231}, "sites": [["Hf", "1a", 0, 0, 0], ["Ru", "1b", 0.5, 0.5, 0.5]], "relaxed_in": "r²SCAN", "starting_structure": "a measured one from the Crystallography Open Database"}, "values": {"formation_energy_by_the_RPA_in_eV_per_atom": -0.84, "cohesive_energy_by_the_RPA_in_eV_per_atom": 7.3}, "notes_on_the_results": {"notes": ["Formation energy by the RPA: −0.84 ± 0.03 eV per atom, from hcp Hf (space group P6_3/mmc) and hcp Ru (space group P6_3/mmc), whose energies were found beforehand. Solid Hf and Ru are as r²SCAN+rVV10 relaxed them.", "r²SCAN itself gives a formation energy of −0.864 eV per atom.", "Cohesive energy by the RPA: 7.30 ± 0.19 eV per atom, from free atoms, without zero-point motion. For comparison, it gives 6.3 ± 0.3 for hcp Hf and 6.6 ± 0.3 for hcp Ru, in eV per atom.", "r²SCAN itself gives a cohesive energy of 7.19 eV per atom. All of these leave out spin–orbit coupling, which lowers a free atom of Hf, whose shell is open. That alone would make a measured cohesive energy lower."], "on_the_method": {"uncertainty_of_the_calculation": {"formation energy": "0.03 eV per atom", "cohesive energy": "0.19 eV per atom"}}}, "run_times": {"this_calculation": ["Choice of k-meshes: 1 s on 4 vCPUs (Intel Xeon).", "VASP, r²SCAN ground state (2 atoms, 18×18×18 k-mesh): 16 s on 16 vCPUs (AMD EPYC).", "VASP, RPA@r²SCAN total energy with its ground state (2 atoms, 4×4×4 k-mesh, 460 eV cutoff, all bands, 307 eV response cutoff): 5.1 min on 16 vCPUs (Intel Xeon).", "VASP, RPA@r²SCAN total energy at reduced cutoffs with its ground state, 3 runs (2 atoms, 380 eV cutoff, bands to 212 eV, 145 eV response cutoff): from 61 s (4×4×4 k-mesh) to 4.2 min (6×6×6 k-mesh) on 16 vCPUs, summing to 6.5 min.", "Together these used 3.2 vCPU-hours."]}}